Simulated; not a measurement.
{"formula": "SrCrO4", "space_group": "P2_1/c", "property": "Bader charges", "method": {"name": "r²SCAN, with Bader's analysis of the density", "program": "our DFT code", "known_error": "In our tests on over 100 crystals, our DFT code's and VASP's mean charges of an element differed by 0.01 e in the median, and by about 0.3 e at most, in perchlorates, where our DFT code's match a calculation with all the electrons."}, "notes": ["Sites are numbered by element in the order of the structure's list, and are given only where an element's atoms differ by 0.05 e or more.", "A Bader charge is not an oxidation state: in a salt it's usually smaller, and in an alloy it also counts how the atoms share the space.", "Our own script averages the atoms' charges, and gives any maximum of the density on a bond between two like atoms of a non-metal or metalloid to those atoms.", "The remaining notes are on the crystal's structure and ground state.", "In a chromate or an alkali metal's vanadate, the gap in r²SCAN can be too wide, as four were by 15 to 23% in our tests."], "values": {"mean_charges_e": {"Sr": 1.7, "Cr": 2.19, "O": -0.97}, "charges_of_unlike_sites_e": {"O1": -1.0, "O2": -0.98, "O3": -0.96, "O4": -0.95}, "mean_basin_volumes_Å3": {"Sr": 16.5, "Cr": 7.1, "O": 15.6}}, "structure": {"cell": {"a": 6.734, "b": 7.392, "c": 8.595, "beta": 126.57}, "sites": [["Sr", "4e", 0.1709, 0.1578, 0.2731], ["Cr", "4e", 0.3119, 0.6652, 0.1971], ["O", "4e", 0.1199, 0.6618, 0.6197], ["O", "4e", 0.2003, 0.5046, 0.2568], ["O", "4e", 0.33, 0.6019, 0.0238], ["O", "4e", 0.4071, 0.2202, 0.1217]], "relaxed_in": "r²SCAN", "starting_structure": "a measured one from the Crystallography Open Database"}, "ground_state": {"method": "r²SCAN", "program": "our DFT code", "energy_above_hull_meV_per_atom": 0, "magnetic_order": "none"}, "run_times": {"this_property": ["Our DFT code, r²SCAN single point with Bader charges (24 atoms, 126 k-points): 16 s on 16 vCPUs (AMD EPYC)."]}}